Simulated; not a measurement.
{"formula": "AlTa7N8", "space_group": "Fm-3m", "property": "Bader charges", "method": {"name": "r²SCAN, with Bader's analysis of the density", "program": "our DFT code", "known_error": "In our tests on over 100 crystals, our DFT code's and VASP's mean charges of an element differed by 0.01 e in the median, and by about 0.3 e at most, in perchlorates, where our DFT code's match a calculation with all the electrons."}, "notes": ["Sites are numbered by element in the order of the structure's list, and are given only where an element's atoms differ by 0.05 e or more.", "A Bader charge is not an oxidation state: in a salt it's usually smaller, and in an alloy it also counts how the atoms share the space.", "Our own script averages the atoms' charges, and gives any maximum of the density on a bond between two like atoms of a non-metal or metalloid to those atoms.", "Electrons between the atoms, as in an electride, count as an atom's unless the density has a maximum there.", "The values leave out spin–orbit coupling."], "values": {"mean_charges_e": {"Al": 2.53, "Ta": 1.9, "N": -1.98}, "charges_of_unlike_sites_e": {"Ta1": 1.35, "Ta2": 1.99}, "mean_basin_volumes_Å3": {"Al": 3.2, "Ta": 11.1, "N": 10.6}}, "structure": {"cell": {"a": 8.722}, "sites": [["Al", "4a", 0, 0, 0], ["Ta", "4b", 0.5, 0.5, 0.5], ["Ta", "24d", 0, 0.25, 0.25], ["N", "8c", 0.25, 0.25, 0.25], ["N", "24e", 0.2285, 0, 0]], "relaxed_in": "r²SCAN", "starting_structure": "an ordered model of a disordered alloy, made by putting other elements into a structure from the Materials Project or the Crystallography Open Database and relaxing it with the learned potential PET-OMat"}, "ground_state": {"method": "r²SCAN", "program": "our DFT code", "energy_above_hull_meV_per_atom": 373, "magnetic_order": "none"}, "run_times": {"this_property": ["Our DFT code, r²SCAN single point with Bader charges (16 atoms, 11×11×11 k-mesh): 33 s on 4 vCPUs (Intel Xeon)."]}}